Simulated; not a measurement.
{"formula": "Pt4AuZn", "space_group": "P4/mmm", "property": "orbital make-up of the electronic states", "method": {"name": "r²SCAN, with Löwdin's projections of the states", "program": "our DFT code", "known_error": "In our tests on 61 crystals, our DFT code and VASP agreed within 0.05 eV on a centre and 1 point on a share nine times in ten, but another choice of orbitals often changes a share by 10 to 60% of itself, and typically moves a centre by 0.1 eV, or by 0.3 for an early metal's d and 0.7 for a metal's p."}, "notes": ["Our DFT code projects the states on free atoms' orbitals, made orthogonal by Löwdin's method, and our own script averages over energy, so counts and shares are approximate.", "A shell's centre is the mean energy of the middle 80% of its filled states, over all its element's atoms, and its marks are the means around their 10% and 90% points. Its count includes its share of the bonds, so a formally empty shell has one too.", "In our tests against measurement (in arXiv:1505.05245 and arXiv:2007.11150), r²SCAN put the d states of Zn and Cd 1.6 to 3.2 eV too high.", "Energies are from the Fermi level, and states are counted down to −12 eV, or −17 for Zn 3d. A shell may have gaps between its marks, so its centre is a mean and needn't be a level. Weight in a distant band can pull a mark far out, and the centre too.", "Densities of states are of both spins, and are converged to about 5%, except beside narrow peaks and in dips. Those at the Fermi level are averaged over about 0.1 eV, so beside a steep edge they take in its tail.", "The rest of the states lies in shells that aren't named, such as most elements' outer s, or in no orbital, as between the atoms. Most metals' empty p shells aren't projected on, so their neighbours' counts and shares take in part of that weight.", "These states are calculated without spin–orbit coupling, which would split Au 5d and Pt 5d."], "structure": {"cell": {"a": 2.791, "c": 11.758}, "sites": [["Pt", "2g", 0, 0, 0.3488], ["Pt", "2h", 0.5, 0.5, 0.1779], ["Au", "1a", 0, 0, 0], ["Zn", "1d", 0.5, 0.5, 0.5]], "relaxed_in": "r²SCAN", "starting_structure": "a calculated one from the Alexandria database"}, "values": {"filled_shells": {"Pt 5d": {"electrons_per_atom": 9.1, "centre_eV": -2.99, "lower_mark_eV": -5.7, "upper_mark_eV": -0.6}, "Au 5d": {"electrons_per_atom": 9.7, "centre_eV": -4.22, "lower_mark_eV": -6.3, "upper_mark_eV": -1.5}, "Zn 3d": {"electrons_per_atom": 10.0, "centre_eV": -7.22, "lower_mark_eV": -7.7, "upper_mark_eV": -6.0}}, "states_at_the_fermi_level_per_eV_per_atom": 0.62, "mean_states_per_eV_per_atom_in_ranges_from_the_fermi_level": {"−1.5 to 0 eV": 1.2, "−0.3 to 0 eV": 1.13, "0 to 0.3 eV": 0.47, "0 to 1.5 eV": 0.35}, "shares_at_the_fermi_level_percent": {"Pt 5d": 78, "Au 5d": 6, "the rest": 15}, "states_at_the_fermi_level_per_eV_per_atom_of_its_element": {"Pt 5d": 0.72, "Au 5d": 0.23, "Zn 3d": 0.014}}, "ground_state": {"method": "r²SCAN", "program": "our DFT code", "energy_above_hull_meV_per_atom": 65, "magnetic_order": "none"}, "notes_on_the_results": {"notes": ["Within 1.5 eV of the Fermi level the density of states, per eV and atom and averaged over about 0.1 eV, is highest (1.46) at −0.80 eV. Within 1.5 eV of the Fermi level it is lowest (0.28) at +1.25 eV."]}, "run_times": {"this_property": ["Our DFT code, r²SCAN single point with density of states (6 atoms, 507 k-points, 3,174-point k-mesh for the density of states): 31 s on 4 vCPUs (AMD EPYC)."]}}